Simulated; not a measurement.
{"formula": "EuTiO3", "space_group": "Pm-3m", "property": "relaxed structure and ground state", "method": {"name": "r²SCAN+D4", "program": "dft", "in_general": "The crystal is relaxed with density functional theory in a plane-wave PAW code, using r²SCAN+D4, with spin. That is r²SCAN, a meta-GGA functional, with the D4 correction for dispersion forces. DFT starts from a learned potential's guess (PET-MAD or PET-OMat) where that lies near the starting structure, and from the starting structure too where the guess goes far. A few collinear magnetic orders are tried wherever a moment survives, and the relaxation keeps the starting symmetry unless such an order lowers it. All this is at 0 K, for perfectly ordered crystals, without zero-point energy, spin–orbit coupling or a Hubbard U. D4 adds an attraction between pairs of atoms, whose strength goes by their elements, their numbers of neighbours and their estimated charges, and a term for triples. For many elements the pairs' strength can change abruptly with the number of neighbours, which put steps of up to 40 meV per atom in the energies of their measured crystals as we scaled the cells. Such steps turned up with Be, Na, Mg, K, Ca, Cr, Mn, Fe, Co, Ni, Rb, Sr, Tc, Ru, Pd, In, Sn, Cs, Ba, Eu, Re, Os, Tl and Pb, though seldom with some of them. Smaller ones, of up to about 7 meV per atom, also turned up with some of the other elements, most often Mo and W.", "caveats": ["r²SCAN can make the volume of a compound of divalent Eu 5% too small. It also binds trivalent Eu too weakly, by about 0.6 eV for each Eu atom beyond its usual error, in our test against measurement.", "The ground state's runs didn't search the filling of the open d or f shell, so a state of lower energy, perhaps with a gap, may have been missed."]}, "notes": ["r²SCAN can make the volume of a compound of divalent Eu 5% too small. It also binds trivalent Eu too weakly, by about 0.6 eV for each Eu atom beyond its usual error, in our test against measurement.", "The dispersion term of r²SCAN+D4 can change abruptly with an atom's number of neighbours. As we scaled measured crystals' cells, this put steps of up to 4 meV per atom in the energies of some with Eu. We didn't check this crystal or its elements' references for such a step. One could make its cell and energy wrong."], "caution": "Some of these results are doubtful; see the notes after them.", "structure": {"cell": {"a": 3.891}, "sites": [["Eu", "1a", 0, 0, 0], ["Ti", "1b", 0.5, 0.5, 0.5], ["O", "3c", 0, 0.5, 0.5]], "relaxed_in": "r²SCAN+D4", "starting_structure": "a measured one from the Crystallography Open Database", "before_relaxation": {"space_group": "Pm-3m", "cell": {"a": 3.905}, "sites": [["Eu", "1a", 0, 0, 0], ["Ti", "1b", 0.5, 0.5, 0.5], ["O", "3c", 0, 0.5, 0.5]]}}, "values": {"volume_Å3_per_atom": 11.78, "density_g_per_cm3": 6.98, "formation_energy_eV_per_atom": -3.514, "band_gap_eV": 0.0, "magnetic_order": "antiferromagnetic", "net_spin_moment_μB_per_formula_unit": 0.0, "largest_atomic_spin_moment_μB": 6.68}, "measured": ["Measured at an unlisted temperature: a = 3.905 Å (Brous et al., Acta Crystallographica 6, 67, 1953; COD 2310755). The relaxed volume is 1.1% smaller."], "notes_on_the_results": {"notes": ["Relaxed EuTiO₃: space group Pm-3m, 5 atoms in the primitive cell, 11.78 Å³ per atom, 6.98 g/cm³", "Neighbours: Eu has 12 O at 2.75 Å [EuO₁₂ cuboctahedron]. Ti has 6 O at 1.95 Å [TiO₆ octahedron]. O has 2 Ti at 1.95 Å (180° apart) and 4 Eu at 2.75 Å. The shortest Eu–Ti distance is 3.37 Å, Eu–Eu 3.89 Å and Ti–Ti 3.89 Å.", "Formation energy: −3.514 eV per atom, from distorted bcc Eu (space group Cmme, antiferromagnetic in r²SCAN+D4), ω-Ti (space group P6/mmm; r²SCAN+D4 puts this form 18 meV per atom lower than hcp Ti) and O₂ molecules.", "Magnetism: antiferromagnetic, with no net moment. Spins are opposed in all of the Eu–Eu pairs at 3.89 Å and in none at 5.50 Å. The spins form alternating (111) layers, 2.2 Å apart. The pairs that O bridges at over 140° are Eu–O–Eu at 5.50 Å (180°), all parallel. The moments within atomic spheres, whose radii are about 0.4 of each atom's shortest bond and so grow with it, are Eu ±6.68 μB.", "This is the lowest state found from 16 collinear starts. On the structure relaxed from parallel spins, rougher runs with fewer k-points give the states these energies in meV per Eu, by the share of Eu–Eu pairs that are opposed: this order (all at 3.89 Å and none at 5.50 Å), −4.5; parallel, 0; 1/3 at 3.89 Å and 2/3 at 5.50 Å, +4.0; 2/3 at 3.89 Å and 2/3 at 5.50 Å, +4.0. With the full k-points, and relaxed only where that promised a gain, this state lies 4.0 meV per Eu below parallel spins. This order promised next to none, so its structure is the one to which the parallel start relaxed.", "Band gap (r²SCAN+D4): none, as the valence and conduction bands overlap, by at least 0.05 eV. The density of states at the Fermi level, averaged over about 0.1 eV, is 0.26 per eV per atom. But r²SCAN puts europium's filled 4f states too high, which often closes a gap. The electrons here nearly fill whole bands, so the real crystal may well be a semiconductor."], "on_the_method": {"caveats": ["The density of states at the Fermi level, averaged over about 0.1 eV, is 0.26 per eV per atom. But r²SCAN puts europium's filled 4f states too high, which often closes a gap."]}}, "run_times": {"this_calculation": ["r²SCAN+D4 single point, 26 runs (spin-polarised): from 4 s (5 atoms, 128 k-points) to 15 s (20 atoms, 108 k-points, light settings) on 4 vCPUs, summing to 3.5 min.", "r²SCAN+D4 relaxation (5 atoms, 686 k-points, spin-polarised, 6 steps): 10 s on 4 vCPUs (Intel Xeon).", "r²SCAN+D4 single point with band energies, 2 runs (10 atoms, 9×9×9 k-mesh, spin-polarised): 6 s (bands at 72 k-points) and 13 s (bands at 232 k-points) on 16 vCPUs (AMD EPYC).", "r²SCAN+D4 single point with band energies (10 atoms, 9×9×9 k-mesh, bands at 12 k-points, spin-polarised): 14 s on 4 vCPUs (AMD EPYC).", "Together these used 21 vCPU-minutes."]}}